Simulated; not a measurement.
{"formula": "AsP", "space_group": "C2/m", "property": "electric field gradients and quadrupole couplings", "method": {"name": "r²SCAN+rVV10", "program": "dft", "known_error": "In our tests on 74 crystals, 83 quadrupole couplings of various elements lay typically 10% from the measured ones, and within 25% four times in five, though small ones can be far off."}, "notes": ["The gradients are for atoms at rest. Vzz is the tensor's principal value of largest size. A coupling is the size of eQVzz/h, for the isotope's tabulated quadrupole moment Q (Stone, IAEA, INDC(NDS)-0833, 2021)."], "caution": "The crystal's structure or ground state is in some doubt; see the notes after the results.", "values": {"sites": {"As": {"Vzz_1e21_V_per_m2": -14.5, "asymmetry": 0.03, "Vzz_axis": "at 65° to its shortest bond (to P)", "isotope": "75As", "quadrupole_coupling_size_MHz": 109, "highest_NQR_line_MHz": 54.5}, "P": {"Vzz_1e21_V_per_m2": -7.23, "asymmetry": 0.06}}}, "structure": {"cell": {"a": 10.899, "b": 3.485, "c": 4.545, "beta": 88.06}, "sites": [["As", "4i", 0.1091, 0, 0.4023], ["P", "4i", 0.4018, 0, 0.9439]], "relaxed_in": "r²SCAN+rVV10", "starting_structure": "a calculated one from the Materials Project"}, "ground_state": {"method": "r²SCAN+rVV10", "program": "dft", "energy_above_hull_meV_per_atom": 25, "magnetic_order": "none"}, "notes_on_the_results": {"notes": ["By Löwdin's projections, As's p orbital along the axis of Vzz holds 1.25 electrons, and the two across it 0.96 each on average. These counts move charge from anions to cations, so they compare only between sites with like neighbours, and to about 0.03 electron. In our tests such counts followed large changes of a gradient, but not always those of about 10%.", "The remaining notes are on the crystal's structure and ground state.", "An estimate puts this formula's other structure higher. It rests on a stored DFT result in the DFT code's r²SCAN, shifted by a fit to the scale of the DFT code's r²SCAN+rVV10. Only the shift depends on a structure that a learned potential relaxed.", "In r²SCAN+rVV10, a gap as narrow as this crystal's is often half the real one, or less."]}, "run_times": {"this_property": ["r²SCAN+rVV10 single point with electric field gradients, 2 runs (4 atoms): 14 s (4,608 k-points) and 27 s (12,288 k-points) on 16 vCPUs (AMD EPYC).", "r²SCAN+rVV10 single point (4 atoms, 2,560 k-points): 8 s on 16 vCPUs (AMD EPYC).", "Together these used 13 vCPU-minutes."]}}